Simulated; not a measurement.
{"formula": "Ta2RuPt6", "space_group": "C2/m", "property": "Bader charges", "method": {"name": "r²SCAN, with Bader's analysis of the density", "program": "our DFT code", "known_error": "In our tests on over 100 crystals, our DFT code's and VASP's mean charges of an element differed by 0.01 e in the median, and by about 0.3 e at most, in perchlorates, where our DFT code's match a calculation with all the electrons."}, "notes": ["Sites are numbered by element in the order of the structure's list, and are given only where an element's atoms differ by 0.05 e or more.", "A Bader charge is not an oxidation state: in a salt it's usually smaller, and in an alloy it also counts how the atoms share the space.", "Our own script averages the atoms' charges, and gives any maximum of the density on a bond between two like atoms of a non-metal or metalloid to those atoms.", "Electrons between the atoms, as in an electride, count as an atom's unless the density has a maximum there.", "The values leave out spin–orbit coupling."], "values": {"mean_charges_e": {"Ta": 1.73, "Ru": -0.1, "Pt": -0.56}, "charges_of_unlike_sites_e": {"Pt1": -0.67, "Pt2": -0.53, "Pt3": -0.48}, "mean_basin_volumes_Å3": {"Ta": 11.8, "Ru": 14.2, "Pt": 16.9}}, "structure": {"cell": {"a": 12.034, "b": 3.886, "c": 6.279, "beta": 108.78}, "sites": [["Ta", "4i", 0.4421, 0, 0.6824], ["Ru", "2a", 0, 0, 0], ["Pt", "4i", 0.1027, 0, 0.6668], ["Pt", "4i", 0.2176, 0, 0.3374], ["Pt", "4i", 0.3359, 0, 0.9938]], "relaxed_in": "r²SCAN", "starting_structure": "a calculated one from the Alexandria database"}, "ground_state": {"method": "r²SCAN", "program": "our DFT code", "energy_above_hull_meV_per_atom": 70, "magnetic_order": "none"}, "run_times": {"this_property": ["Our DFT code, r²SCAN single point with Bader charges (9 atoms, 640 k-points): 10 s on 16 vCPUs (AMD EPYC)."]}}